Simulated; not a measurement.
{"formula": "ScVO4", "space_group": "I4_1/a", "property": "infrared spectrum", "method": {"name": "r²SCAN, from the harmonic vibrations at Γ and the Born charges", "program": "dft", "known_error": "In our tests of r²SCAN on 200 measured infrared and Raman lines of 41 crystals, half of the frequencies were within 1.6% and nine in ten within 7%, soft ones worst, but no intensity was compared with a measurement."}, "notes": ["By symmetry, the optical modes are 3Ag + 5Bg + 5Eg, seen in Raman spectra alone; 4Au + 4Eu, seen in infrared spectra alone; and 3Bu, seen in neither.", "Only a few kinds of bond are examined in naming a mode's motion, so it may also stretch others.", "The lines are at their harmonic, transverse frequencies. Stability away from Γ wasn't calculated. Intensities are areas, averaged over directions and for a mole of the formula as it's written. A relative one has the largest as 100, and is null where symmetry forbids the line. Brackets give the direction of the field that is absorbed. Only the main shares of the kinetic energy are given.", "The remaining notes are on the crystal's structure and ground state.", "In our tests on thirteen oxides of pentavalent V, the gap in r²SCAN was from 13% narrower than the measured one to 30% wider, and more often wider."], "values": {"infrared_active_lines": 8, "strongest_line_cm-1": 717, "its_intensity_km_per_mol": 3477, "total_intensity_km_per_mol": 8144, "highest_polar_longitudinal_frequency_cm-1": 914, "lines": [{"frequency_cm-1": 185, "symmetry": "Bg", "relative_intensity": null, "raman_active": true, "kinetic_energy": "V 61%, O 38%", "motion": "shifts VO₄ groups"}, {"frequency_cm-1": 186, "symmetry": "Au (∥ c)", "relative_intensity": 1, "raman_active": false, "kinetic_energy": "V 36%, Sc 32%, O 32%"}, {"frequency_cm-1": 191, "symmetry": "Eg", "relative_intensity": null, "raman_active": true, "kinetic_energy": "Sc 64%, V 24%"}, {"frequency_cm-1": 195, "symmetry": "Eu (⊥ c)", "relative_intensity": 12, "raman_active": false, "kinetic_energy": "O 88%"}, {"frequency_cm-1": 228, "symmetry": "Bg", "relative_intensity": null, "raman_active": true, "kinetic_energy": "Sc 93%", "motion": "stretches Sc–O"}, {"frequency_cm-1": 240, "symmetry": "Eg", "relative_intensity": null, "raman_active": true, "kinetic_energy": "O 49%, Sc 29%, V 22%"}, {"frequency_cm-1": 255, "symmetry": "Ag", "relative_intensity": null, "raman_active": true, "kinetic_energy": "O 100%", "motion": "turns VO₄ groups"}, {"frequency_cm-1": 257, "symmetry": "Eu (⊥ c)", "relative_intensity": 46, "raman_active": false, "kinetic_energy": "Sc 59%, O 24%, V 16%", "motion": "stretches Sc–O"}, {"frequency_cm-1": 263, "symmetry": "Au (∥ c)", "relative_intensity": 18, "raman_active": false, "kinetic_energy": "O 61%, Sc 39%", "motion": "stretches Sc–O"}, {"frequency_cm-1": 328, "symmetry": "Bu", "relative_intensity": null, "raman_active": false, "kinetic_energy": "O 100%", "motion": "turns VO₄ groups"}, {"frequency_cm-1": 341, "symmetry": "Ag", "relative_intensity": null, "raman_active": true, "kinetic_energy": "O 100%", "motion": "bends VO₄ groups"}, {"frequency_cm-1": 349, "symmetry": "Eu (⊥ c)", "relative_intensity": 19, "raman_active": false, "kinetic_energy": "O 87%", "motion": "stretches Sc–O"}, {"frequency_cm-1": 358, "symmetry": "Eg", "relative_intensity": null, "raman_active": true, "kinetic_energy": "O 77%, V 17%", "motion": "turns VO₄ groups"}, {"frequency_cm-1": 361, "symmetry": "Bg", "relative_intensity": null, "raman_active": true, "kinetic_energy": "O 90%", "motion": "bends VO₄ groups"}, {"frequency_cm-1": 454, "symmetry": "Eg", "relative_intensity": null, "raman_active": true, "kinetic_energy": "O 91%", "motion": "bends VO₄ groups"}, {"frequency_cm-1": 456, "symmetry": "Bg", "relative_intensity": null, "raman_active": true, "kinetic_energy": "O 98%", "motion": "bends VO₄ groups"}, {"frequency_cm-1": 507, "symmetry": "Au (∥ c)", "relative_intensity": 5, "raman_active": false, "kinetic_energy": "O 94%", "motion": "bends VO₄ groups"}, {"frequency_cm-1": 534, "symmetry": "Bu", "relative_intensity": null, "raman_active": false, "kinetic_energy": "O 100%", "motion": "bends VO₄ groups"}, {"frequency_cm-1": 706, "symmetry": "Au (∥ c)", "relative_intensity": 33, "raman_active": false, "kinetic_energy": "O 74%, V 26%", "motion": "stretches V–O antisymmetrically"}, {"frequency_cm-1": 717, "symmetry": "Eu (⊥ c)", "relative_intensity": 100, "raman_active": false, "kinetic_energy": "O 60%, V 38%", "motion": "stretches V–O antisymmetrically"}, {"frequency_cm-1": 760, "symmetry": "Eg", "relative_intensity": null, "raman_active": true, "kinetic_energy": "O 72%, V 27%", "motion": "stretches V–O antisymmetrically"}, {"frequency_cm-1": 814, "symmetry": "Bg", "relative_intensity": null, "raman_active": true, "kinetic_energy": "O 68%, V 30%", "motion": "stretches V–O antisymmetrically"}, {"frequency_cm-1": 817, "symmetry": "Bu", "relative_intensity": null, "raman_active": false, "kinetic_energy": "O 100%", "motion": "stretches V–O symmetrically"}, {"frequency_cm-1": 839, "symmetry": "Ag", "relative_intensity": null, "raman_active": true, "kinetic_energy": "O 100%", "motion": "stretches V–O symmetrically"}]}, "structure": {"origin_choice": 2, "cell": {"a": 4.851, "c": 10.619}, "sites": [["Sc", "4a", 0, 0.25, 0.125], ["V", "4b", 0, 0.25, 0.625], ["O", "16f", 0.1618, 0.0111, 0.2928]], "relaxed_in": "r²SCAN", "starting_structure": "a guess, made by putting other elements into a known structure and scaling its cell"}, "ground_state": {"method": "r²SCAN", "program": "dft", "energy_above_hull_meV_per_atom": 24, "magnetic_order": "none"}, "notes_on_the_results": {"notes": ["The Born charges, as means over directions and each element's atoms, are 4.61 for Sc, 4.94 for V and −2.39 for O. A line's dipole needn't follow from the mean Born charges, since their principal values run from −4.15 to −1.27 for O.", "The remaining notes are on the crystal's structure and ground state.", "The crystal's relaxation began in space group C2/c with 12 atoms in the primitive cell, and ended within 0.03 Å of the higher symmetry of space group I4_1/a.", "The crystal lies 24 meV per atom above another structure of this formula, a measured one (COD 4501809) in space group I4_1/amd."]}, "run_times": {"this_property": ["r²SCAN DFPT Γ-point phonons, permittivity and Born charges with their ground state (12 atoms, 128 k-points, further k-points of its own for the field's response): 22 s on 16 vCPUs (Intel Xeon)."]}}